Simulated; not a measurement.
{"formula": "K2ZnSn2Se6", "space_group": "P4/ncc", "property": "spin–orbit splittings at the band edges", "method": {"name": "r²SCAN with spin–orbit coupling", "program": "dft", "known_error": "In our tests on 11 semiconductors with no atom heavier than tellurium, r²SCAN's split-off energies were typically 5% under the measured ones (in Carrier and Wei, arXiv:cond-mat/0403409), while its gaps are usually too narrow, and its spin splittings have had only one test against measurement (Sakano et al., arXiv:1205.3005)."}, "notes": ["The bands, and so the gap, were made self-consistent with spin–orbit coupling, with no atom moved.", "The crystal has an inversion, which with time reversal keeps every level twofold, so no band's spins are split.", "The remaining notes are on the crystal's structure and ground state.", "The gap in r²SCAN+rVV10 is typically 20 to 30% too narrow, by our tests."], "structure": {"origin_choice": 2, "cell": {"a": 8.144, "c": 19.582}, "sites": [["K", "4c", 0.25, 0.25, 0.0242], ["K", "4c", 0.25, 0.25, 0.324], ["Zn", "4b", 0.75, 0.25, 0], ["Sn", "8e", 0.75, 0.25, 0.1613], ["Se", "8f", 0.0838, 0.9162, 0.25], ["Se", "16g", 0.0701, 0.5924, 0.0806]], "relaxed_in": "r²SCAN+rVV10", "starting_structure": "a measured one from the Crystallography Open Database"}, "values": {"r²SCAN_gap_without_the_coupling_eV": 1.89, "r²SCAN_gap_with_the_coupling_eV": 1.85, "valence_top_at": "Γ", "conduction_bottom_at": "Γ", "valence_spin_splitting_meV": 0, "valence_spin_splitting_coefficient_α_eV_Å": 0, "conduction_spin_splitting_meV": 0, "conduction_spin_splitting_coefficient_α_eV_Å": 0}, "measured": ["Measured on K2ZnSn2Se6 (tetragonal): band gap 1.71 eV."], "ground_state": {"method": "r²SCAN+rVV10", "program": "dft", "energy_above_hull_meV_per_atom": 0, "magnetic_order": "none"}, "notes_on_the_results": {"notes": ["Without the coupling, neither edge is a threefold level that lies clear of the other bands, so no split-off energy is given."]}, "run_times": {"this_property": ["r²SCAN single point (44 atoms, 8 k-points): 26 s on 4 vCPUs (AMD EPYC).", "r²SCAN single point (44 atoms, 32 k-points): 21 s on 16 vCPUs (Intel Xeon).", "r²SCAN single point with band energies, 2 runs (44 atoms, 8 k-points): 48 s (bands at 47 k-points) and 83 s (bands at 34 k-points) on 16 vCPUs (Intel Xeon).", "r²SCAN+SOC single point with band energies (44 atoms, 8 k-points, with a search for the band edges over many further k-points): 1.8 min on 16 vCPUs (AMD EPYC).", "Together these used 72 vCPU-minutes."]}}